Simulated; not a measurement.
{"formula": "Ag2ZrTeO6", "space_group": "R-3", "property": "refractive index and optical absorption", "method": {"name": "r²SCAN by independent particles, moved to HSE06's gap, without excitons, local fields, phonons or spin–orbit coupling", "program": "dft", "known_error": "In our tests on 54 crystals with direct gaps over 1.2 eV, it missed the refractive index measured below the gap by 3% on average, while Abbe numbers were about a quarter too high, and absorption near the edge was often only half the measured."}, "notes": ["If p, d or f levels of Te form a band edge, spin–orbit coupling mixes them, which can brighten a weak or forbidden transition, though not one that parity forbids.", "The onsets share the error of HSE06's gap. In our tests on nine compounds of Cu with an early transition metal, HSE06 was usually too wide, by 0.3 eV on average, and in two such oxides of Ag it was within 0.25.", "The remaining notes are on the crystal's structure and ground state.", "r²SCAN puts Cu's and Ag's filled d levels too high, so such a compound's gap is typically 0.8 to 1.5 eV too narrow, and can close."], "caution": "Some of these results are doubtful; see the notes after them.", "structure": {"cell": {"a": 5.553, "c": 13.817}, "sites": [["Ag", "6c", 0, 0, 0.2497], ["Zr", "3a", 0, 0, 0], ["Te", "3b", 0, 0, 0.5], ["O", "18f", 0.0159, 0.438, 0.2467]], "relaxed_in": "r²SCAN", "starting_structure": "a calculated one, made by putting other elements into a structure from the Materials Project or the Crystallography Open Database and relaxing it with the learned potential PET-OMat"}, "values": {"refractive_index_at_long_wavelengths": 2.1, "electronic_permittivity": 4.39, "refractive_index_at_589_nm": 2.15, "refractive_index_at_589_nm_by_polarisation": {"across c": 2.15, "along c": 2.13}, "birefringence_at_long_wavelengths": 0.023, "birefringence_at_589_nm": 0.026, "abbe_number": 31, "onset_of_direct_absorption_at_1_per_μm_eV": 3.91, "onset_above_band_gap_eV": 0.46, "onset_of_direct_absorption_at_10_per_μm_eV": 4.92, "direct_absorption_at_589_nm_per_μm": 0, "efficiency_of_an_ideal_solar_cell_0.5_μm_thick_by_direct_absorption_percent": 0.2}, "ground_state": {"method": "r²SCAN", "program": "dft", "energy_above_hull_meV_per_atom": 2, "magnetic_order": "none"}, "notes_on_the_results": {"notes": ["Every transition is moved up by 1.13 eV, which makes the least direct gap 3.55 eV, as in HSE06. The band gap in HSE06 is 3.45 eV, and without phonons nothing is absorbed between the two.", "The transition across r²SCAN's least direct gap, at Γ, is forbidden or nearly so: its Kane energy 2|p|²/m is under 0.01 eV. The first transition at that point whose mean Kane energy is 1 eV or more lies 0.67 eV higher.", "Direct absorption that is under 1 per μm, but can still matter in a thick piece, begins at the least direct gap of 3.55 eV.", "The polarisations' onsets lie close together: their spread, from where one reaches 1 per μm to where all do, is 0.01 eV.", "Up to 11 eV, the mean ε₂, smoothed, has peaks of 4.5 at 6.4 eV, 4.4 at 7.5 eV and 4.2 at 8.2 eV.", "Spin–orbit coupling, which is left out, narrows the least direct gap by 0.07 eV, and may move the onsets by as much."]}, "run_times": {"this_property": ["HSE06 single point (10 atoms, 4×4×4 k-mesh): 8 s on 16 vCPUs (AMD EPYC).", "r²SCAN single point with independent-particle optics, 2 runs (10 atoms, 5×5×5 k-mesh): 8 s (1 k-point for the optics, 20 empty bands) and 3.1 min (34 empty bands) on 4 vCPUs (AMD EPYC).", "Together these used 15 vCPU-minutes."]}}